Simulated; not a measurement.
{"defect": "interstitial Zn", "place": "5.8 Å into the amorphous InGaZnO₄ from interface 2, amorphous InGaZnO₄ over amorphous Al₂O₃", "stack": "amorphous Al₂O₃ on amorphous InGaZnO₄", "series": ["interstitial Zn in a stack of amorphous Al₂O₃ on amorphous InGaZnO₄, by its depth at interface 2, amorphous InGaZnO₄ over amorphous Al₂O₃"], "model": "The clean cell has 270 atoms and is 11.0 × 11.0 Å in the plane. It repeats 14 Å of amorphous InGaZnO₄ and 11 Å of amorphous Al₂O₃, with no vacuum. The periodic stack has 14 Å of amorphous InGaZnO₄ and 11 Å of amorphous Al₂O₃, with two abrupt interfaces and no hydrogen. Both glasses were melted and quenched together, with walls to keep their cations from mixing, on the learned potential NEP89, and then annealed on the learned potential PET-MAD, while a restraint kept the layers from polarising along the normal. This one was chosen from 8 that r²SCAN relaxed, by their energies, gaps, built-in fields and odd coordinations. r²SCAN aged it by keeping whichever of 630 local disturbances lowered it, and relaxed its atoms and its period at a fixed area. The disorder of so small a cell leaves a built-in field of about 0.4 V/nm in the amorphous InGaZnO₄, in r²SCAN. It is one model of many possible local structures.", "method": "Plane-wave PAW DFT in our DFT code, with waves that fade out about a cutoff of 510 eV and end at 561, the one k-point (¼, ¼, ¼) and 0.01 eV of Gaussian smearing. The meta-GGA r²SCAN and the screened hybrid HSE06 each relaxed all the atoms, at a fixed lattice. The learned potential PET-MAD, which knows no charge, relaxed 84 starts near this site and proposed 28 forms. Rough neutral single points, and then the relaxed states' orbitals, suggested which charges could be stable with the Fermi level between about -0.2 and 2.9 eV on HSE06's scale below. No charge past ±4 was tried, nor past ±2 in a cell that differs from the clean one only by an O atom or an added H. r²SCAN relaxed the likeliest forms, and some that were built by rule, with the charge +2, +1 or 0. In each charge that it held, it also relaxed any new form among the lowest two that another learned potential found from those forms and 32 or more distortions. That search had two rounds, whose starts and forms are counted together, repeats included. The second had more and other distortions, and handed up to twice as many forms to r²SCAN. HSE06 relaxed the lowest of them and further starts, with the charge +2 or +1. Each charge's lowest state was then solved again, in every functional, with a free spin and a search for lower electronic states. A charge counts only if it stays at the defect. Its periodic images are removed by this study's own solution of Komsa and Pasquarello's model, with a Gaussian charge and a fitted dipole between layers of calculated permittivity, lined up at the far atoms. As a check, HSE06 relaxed each state again in a cell of twice the area, without that search. A layer's band edges are calculated apart, in the same functional on a k-mesh, and lined up by the potential at its inner atoms. They are the bulk material's, and lack a thin layer's confinement, though a monolayer's are those of the lone sheet. A crystal's have r²SCAN's shift from spin–orbit coupling, which nothing else has, and a glass's lie in the tails of its bands. No energy has vibrations or temperature.", "known_errors": "Against 10 measured levels of dangling bonds at Si and SiC under SiO₂, HSE06 was 0.58 eV off on average (28% of the gap). That failed our check, as it did no better between like cases than predicting no change. On Si its +1/0 levels were on average 0.31 eV too low (28%), and its 0/−1 levels 0.13 eV too high (12%). On SiC those of a C adatom over a second-layer C, which may not be the measured centre, were 2.01 eV too high (62%). Against 46 measured levels of main-group defects in bulk crystals, placed in the middle of such stacks' channels, HSE06 gave a value for 43, and was 0.13 eV off on average (7% of the gap). That missed our marks, but beat predicting no change between like cases. Against 24 measured levels of transition metals placed likewise, HSE06 was 0.18 eV off on average (13% of the gap). That passed our check. Against 9 measured levels in insulators, which are less surely assigned, HSE06 gave a value for 7, and was 0.54 eV off on average (8% of the insulator's calculated gap), mostly too low. That missed our marks, but beat predicting no change between like cases. Against 36 measured valence offsets at insulators, HSE06 was 0.73 eV off on average (36% of their size), mostly too low. That missed our marks, but beat predicting no change between like cases. HSE06's isotropic hyperfine couplings were a median of 22% from 9 measured ones. That missed our marks, but beat predicting no change between like cases. This stack's HSE06 barrier for holes from amorphous InGaZnO₄ into amorphous Al₂O₃, as a mean over its interfaces, is 1.21 eV (127%) under one laboratory's measurement, and has the opposite sign, so which side's band edge is the higher is probably wrong here. A 4×4 k-mesh moved r²SCAN's formation energies of seven defects by up to 0.03 eV (about 1%) in a stack on Si that is 12 Å wide, and a Si vacancy's by 0.18 eV (about 5%) in one of 11 Å. The search for forms had one round unless the method says two, and it can miss a lower one, above all in a glass. After one round, a harder search put some charge over 0.1 eV lower in r²SCAN in 18 of 70 random defects, by 0.55 eV on average (19% of those formation energies) and up to 1.3. After two, a third round did so in 8 of 50 others, by 0.47 eV on average (23% of those formation energies) and up to 1.0. A state with fewer than two unpaired electrons had our DFT code's light search for lower electronic states, and its standard one lowered none of 180 such states. In 139 defects, VASP's r²SCAN levels on the same structures differed by 0.02 eV on average (0.8% of the first layer's HSE06 gap).", "notes": ["In HSE06's charge +2 the atoms that have moved or rebonded reach nearly or right across the cell, so that form may need its own periodic images. ", "None of the other charges that were tried gave HSE06 a deep level in that range. This cell can't show a shallow level.", "In HSE06 the valence band of amorphous Al₂O₃ reaches into the gap of amorphous InGaZnO₄, to 0.07 eV, so a level or a Fermi level under that lies in that band."], "conventions": "Edges, levels and orbitals count from each functional's own valence edge of amorphous InGaZnO₄, where that layer comes nearest to the defect. A formation energy has the Fermi level there, and exchanges atoms with hcp Zn. A solid element has its r²SCAN structure, a dense k-mesh, and no spin unless it's Cr, Mn, Fe, Co or Ni. A hybrid's energy for a metal is a doubtful zero, as the program often warned there of an unstable state, and its search lowered Co and Ni by 0.1 to 0.3 eV an atom. Atoms keep their numbers in the clean stack. The near atoms' places count from the defect's centre, with z across the layers. Each is at its periodic image nearest that, so a bond may cross the cell's edge. An IAO charge is an atom's charge in our DFT code's intrinsic atomic orbitals.", "band_edges_eV": {"HSE06": {"amorphous InGaZnO₄": {"valence": 0.0, "conduction": 2.62}, "amorphous Al₂O₃": {"valence": 0.07, "conduction": 5.51}}, "HISS": {"amorphous InGaZnO₄": {"valence": 0.0, "conduction": 3.55}, "amorphous Al₂O₃": {"valence": 0.0, "conduction": 6.51}}, "TASK": {"amorphous InGaZnO₄": {"valence": 0.0, "conduction": 2.47}, "amorphous Al₂O₃": {"valence": -0.04, "conduction": 6.08}}, "r²SCAN": {"amorphous InGaZnO₄": {"valence": 0.0, "conduction": 1.51}, "amorphous Al₂O₃": {"valence": 0.04, "conduction": 4.41}}}, "lowest held charges as the Fermi level rises through the gap of amorphous InGaZnO₄": {"HSE06": ["+2"], "HISS": ["+2"], "TASK": ["+2"], "r²SCAN": ["+2"]}, "charge_states": [{"charge": "+2", "formation_energy_eV": {"HSE06": -6.06, "HISS": -7.4, "r²SCAN": -4.41}, "in_HSE06": {"net_spin_moment_mu_B": 0, "atoms": [{"atom": "Zn271", "bonds_angstrom": {"O95": 1.941, "O64": 1.947, "O263": 1.975, "O126": 1.997}, "bond_angles_degrees": [87.3, 102.2, 104.7, 116.7, 118.4, 125.2], "iao_charge": 1.52}, {"atom": "Ga17", "bonds_angstrom": {"O243": 1.807, "O64": 1.824, "O242": 1.87, "O131": 1.882}, "bond_angles_degrees": [90.5, 102.2, 105.0, 106.5, 107.6, 140.5], "iao_charge": 1.01, "iao_charge_in_the_clean_stack": 1.06}, {"atom": "O95", "bonds_angstrom": {"Zn271": 1.941, "Zn60": 1.963, "Ga13": 2.028, "In23": 2.086}, "bond_angles_degrees": [96.0, 97.5, 102.2, 112.8, 114.9, 129.2], "iao_charge": -1.06, "iao_charge_in_the_clean_stack": -0.9}, {"atom": "O238", "bonds_angstrom": {"Ga19": 1.842, "Ga16": 1.881, "Zn58": 1.969}, "bond_angles_degrees": [100.2, 109.1, 121.4], "iao_charge": -0.94, "iao_charge_in_the_clean_stack": -0.86}, {"atom": "In23", "bonds_angstrom": {"O258": 2.032, "O95": 2.086, "O127": 2.097, "O227": 2.11, "O232": 2.383}, "iao_charge": 1.19, "iao_charge_in_the_clean_stack": 1.16}, {"atom": "O140", "bonds_angstrom": {"Zn57": 2.006, "Zn60": 2.011, "In30": 2.136, "In37": 2.232}, "bond_angles_degrees": [86.9, 93.1, 98.8, 119.6, 120.7, 134.3], "iao_charge": -1.05, "iao_charge_in_the_clean_stack": -1.05}, {"atom": "In30", "bonds_angstrom": {"O78": 1.988, "O206": 2.033, "O218": 2.07, "O140": 2.136}, "bond_angles_degrees": [83.8, 107.6, 109.2, 112.1, 119.0, 119.2], "iao_charge": 1.17, "iao_charge_in_the_clean_stack": 1.18}, {"atom": "O242", "bonds_angstrom": {"Ga17": 1.87, "In36": 2.19, "In37": 2.239, "In33": 2.492}, "bond_angles_degrees": [84.8, 96.2, 98.5, 103.9, 118.3, 148.3], "iao_charge": -0.84, "iao_charge_in_the_clean_stack": -0.94}], "new_bonds_angstrom": {"Ga17–O242": 1.87, "In21–O72": 2.37, "In33–O242": 2.49, "In37–O140": 2.23, "Zn57–O247": 2.2, "O64–Zn271": 1.95, "O95–Zn271": 1.94, "O126–Zn271": 2.0, "O263–Zn271": 1.97}, "broken_bonds_angstrom": {"Ga17–O95": 3.79, "Ga17–O238": 2.77, "In23–O140": 3.36, "In30–O242": 3.88, "In39–O72": 3.04, "Zn57–O242": 2.72, "Zn60–O263": 3.2}, "largest_move_of_a_host_atom_angstrom": {"within 5 Å": 1.34, "beyond": 0.45}, "included_correction_for_periodic_images_eV": 0.13, "near_atoms_angstrom": {"Zn271": [0.0, 0.0, 0.0], "O95": [-0.94, 1.41, 0.96], "O64": [1.95, 0.08, 0.01], "O263": [0.14, -1.41, 1.37], "O126": [-1.13, -0.35, -1.61], "O238": [0.39, 1.9, -1.94], "Zn60": [-2.44, 0.43, 1.75], "Ga16": [-1.33, 1.33, -2.43], "Zn52": [-2.55, -1.56, -0.79], "In29": [2.35, -0.97, 1.83], "In35": [0.13, -1.93, -2.49], "Ga17": [2.62, 1.75, -0.31], "O91": [-1.18, -2.89, -0.73], "Ga13": [-0.01, 1.93, 2.69], "O231": [1.83, -2.43, -1.44], "O245": [1.68, 1.14, 2.7], "O129": [-1.08, 0.36, 3.31], "In23": [-1.37, 3.35, 0.35], "O232": [-2.53, 2.29, -1.44], "Ga19": [1.6, 1.33, -3.21], "O131": [3.1, 1.24, -2.05], "O243": [2.1, 3.47, -0.37], "O258": [-0.22, 3.67, 1.99], "Zn58": [0.85, 3.81, -1.86], "O140": [-4.04, 1.6, 1.41], "O242": [4.23, 1.85, 0.63], "O227": [-0.95, 4.46, -1.4], "In36": [3.62, 1.95, 2.73], "Zn57": [-4.32, 2.46, -0.38], "O127": [-3.28, 4.17, 0.05], "In37": [-5.48, 0.03, 0.74], "O218": [-4.17, 0.29, 3.89], "In30": [-4.11, 2.3, 3.42], "O78": [-2.5, 3.2, 4.18], "In33": [4.06, 4.3, 0.19], "O206": [5.05, 3.08, 3.8]}}, "higher_forms_without_the_electronic_search": {"r²SCAN": [{"eV_higher": 0.43, "net_spin_moment_mu_B": 0, "new_bonds_angstrom": {"In33–O242": 2.49, "In39–O117": 2.28, "Zn53–O74": 2.05, "Zn60–O81": 2.29, "Zn60–O218": 2.06, "O64–Zn271": 2.08, "O95–Zn271": 1.94, "O126–Zn271": 1.96, "O263–Zn271": 1.87}, "broken_bonds_angstrom": {"Ga3–O74": 2.65, "In25–O117": 2.59, "In30–O242": 3.13, "In39–O72": 3.07, "Zn53–O129": 2.4, "Zn60–O95": 3.28, "Zn60–O263": 3.37}}, {"eV_higher": 0.53, "net_spin_moment_mu_B": 0, "new_bonds_angstrom": {"In33–O242": 2.42, "Zn53–O74": 2.04, "Zn60–O81": 2.3, "Zn60–O218": 2.09, "O64–Zn271": 2.09, "O82–Al176": 2.16, "O95–Zn271": 1.93, "O126–Zn271": 1.95, "O263–Zn271": 1.88}, "broken_bonds_angstrom": {"Ga3–O74": 2.68, "In30–O242": 3.56, "Zn53–O129": 2.5, "Zn60–O95": 3.3, "Zn60–O263": 3.39, "O82–Al149": 2.69}}, {"eV_higher": 0.77, "net_spin_moment_mu_B": 0, "new_bonds_angstrom": {"In33–O242": 2.41, "O64–Zn271": 2.01, "O82–Al176": 2.16, "O95–Zn271": 1.91, "O126–Zn271": 1.97, "O263–Zn271": 1.92}, "broken_bonds_angstrom": {"Ga17–O95": 3.16, "In30–O242": 3.71, "Zn60–O263": 3.21, "O82–Al149": 2.71}}, {"eV_higher": 0.87, "net_spin_moment_mu_B": 0, "new_bonds_angstrom": {"In39–O117": 2.19, "O64–Zn271": 2.03, "O91–Zn271": 2.22, "O126–Zn271": 2.06, "O231–Zn271": 2.15, "O263–Zn271": 1.92}, "broken_bonds_angstrom": {"In25–O117": 2.68, "In35–O91": 3.08, "In39–O72": 3.13, "Zn60–O263": 2.6}}]}}], "charges_tried_and_not_held": {"HSE06": {"+1": "an electron lay in the stack's own empty states, wholly or in part"}, "r²SCAN": {"+1": "an electron lay in the stack's own empty states, wholly or in part", "0": "an electron lay in the stack's own empty states, wholly or in part"}}, "agreement_of_the_functionals": {"formation_energies_of_one_sign": "1 of 1"}, "run_times": ["r²SCAN relaxation in our DFT code (270 atoms): 71 s on 16 vCPUs (AMD EPYC).", "search of the defect's forms with the learned potential PET-MAD, 2 runs (271 atoms): 369 to 379 s each on 16 vCPUs (AMD EPYC, Intel Xeon).", "r²SCAN single point with a search for lower states in our DFT code (270 atoms): 135 s on 16 vCPUs (AMD EPYC).", "r²SCAN rough single points on the proposed forms in our DFT code, 8 runs (271 atoms): 89 to 191 s each on 16 vCPUs (AMD EPYC 9755, Intel Xeon 6975P-C).", "r²SCAN relaxation in our DFT code, 10 runs (270 to 271 atoms): 13 to 20 s each on one H100.", "relaxations with a learned potential, and not DFT, 2 runs (271 atoms): 9 to 17 s each on one shared H100.", "r²SCAN single point with a search for lower states in our DFT code, 2 runs (271 atoms): 13 to 16 s each on one H100.", "HSE06 relaxation in our DFT code (270 atoms): 19 s on one H200.", "HSE06 single point with a search for lower states in our DFT code (270 atoms): 35 s on one H200.", "HSE06 relaxation in our DFT code, 3 runs (271 to 541 atoms): 19 to 79 s each on one H100.", "HSE06 single point with a search for lower states in our DFT code (271 atoms): 42 s on one H100.", "HISS single point with a search for lower states in our DFT code, 2 runs (270 to 271 atoms): 63 to 64 s each on one H100.", "TASK single point with a search for lower states in our DFT code (271 atoms): 13 s on one H100.", "TASK single point with a search for lower states in our DFT code (270 atoms): 129 s on 16 vCPUs (AMD EPYC).", "HSE06 relaxation in our DFT code (540 atoms): 555 s on 60 vCPUs (Intel Xeon)."]}